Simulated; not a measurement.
{"formula": "YCuTe2", "space_group": "P3m1", "property": "point defect", "of": {"defect": "F on Te's site", "site": ["Te", "1b", "1/3", "2/3", 0.7523]}, "method": {"name": "r²SCAN+rVV10 supercell at one k-point, searched from several starting structures in PBEsol, corrected for its size, and set against HSE06's band edges", "program": "VASP 6.6.1, with our DFT code for the band edges and the permittivity, and pydefect 0.10.1 for the correction"}, "notes": ["Charges from +1 to −1 were calculated, in a supercell of 48 atoms whose images lie 11.0 Å apart. There, at one mean-value k-point, away from Γ, VASP relaxed twelve defect structures with PBEsol, and then, with r²SCAN+rVV10, the best at each charge that the defect held. A relaxation stops, often at its first step in the second functional, once it is predicted to gain under 4 meV more in the first or 8 meV in the second, and that gain is counted. One that runs out of steps may have up to 50 meV left. The size correction (after Kumagai and Oba) uses a static permittivity of 13.5 to 18.2 by axis. Of two sites it is on the one that is lowest at a charge of +1, by 0.91 eV in PBEsol. Its other charges were started only there, and on another site its levels may differ.", "F₂ is taken as no richer than at 1000 K and 1 bar, and all else is at 0 K.", "Only the nearest neighbours are listed, so longer bonds may be left out.", "The remaining notes are on the crystal's structure and ground state.", "r²SCAN+rVV10 puts Cu's and Ag's filled d levels too high, so such a compound's gap is typically 0.6 to 1.1 eV too narrow, and can close.", "With spin–orbit coupling a gap in r²SCAN+rVV10 is usually too narrow, so it needn't be nearer the real one than the gap without."], "caution": "Some of these results are doubtful; see the notes after them.", "structure": {"cell": {"a": 4.323, "c": 6.856}, "sites": [["Y", "1a", 0, 0, 0], ["Cu", "1b", "1/3", "2/3", 0.3732], ["Te", "1b", "1/3", "2/3", 0.7523], ["Te", "1c", "2/3", "1/3", 0.2771]], "relaxed_in": "r²SCAN+rVV10", "starting_structure": "a calculated one from the Open Quantum Materials Database"}, "values": {"host_band_gap_eV": 1.13, "stable_charges": [1, 0], "transition_levels": [{"charges": "+1/0", "above_valence_band_eV": 1.1, "below_conduction_band_eV": 0.03, "kind": "shallow donor"}], "formation_energy_with_fermi_level_at_valence_band_top_eV": {"+1": 1.39, "0": 2.49, "-1": 3.8}, "formation_energy_with_fermi_level_in_mid_gap_eV": 1.95, "growth_for_these_energies": {"favours_the_defect": "most", "chemical_potentials_from_elements_at_0_K_eV": {"F": -4.75, "Te": -0.19}, "in_equilibrium_with": ["the phases into which the crystal would decompose, in its place", "elemental Cu", "solid Cu₇Te₄ from OQMD", "solid Y₂Te₃ from the Materials Project", "solid YF₃ from the Materials Project"]}}, "ground_state": {"method": "r²SCAN+rVV10", "program": "our DFT code", "energy_above_hull_meV_per_atom": 29, "magnetic_order": "none"}, "notes_on_the_results": {"notes": ["Aligned by the mean electrostatic potential, HSE06's valence-band top lies 0.28 eV below r²SCAN+rVV10's, and its conduction-band bottom 0.09 eV above r²SCAN+rVV10's, whose gap is 0.77 eV with the supercell's settings. These values leave out spin–orbit coupling, which narrows the ground state's gap by 0.23 eV. Unless it is said below, a deep level stays put while those edges move, so its depth changes by that edge's shift.", "The level (+1/0) is shallow: no deeper state of its electron was found by a search that began in PBEsol, and a hydrogen-like model with a calculated band mass of 0.52 free-electron masses binds it by roughly 0.026 eV. No negative state was found to be stable in the gap (though the crossing (+1/−1) lies only 0.08 eV inside the conduction band).", "At a charge of +1, it has 3 Y at 2.39 to 2.43 Å, where Te had 1 Cu at 2.60 Å and 3 Y at 3.02 Å (of which 1 Cu is now 4.73 Å away), and lies 1.1 Å off the site, and one Cu atom has moved 1.0 Å away from the defect's site.", "At a charge of −1 it or the atoms near it can rearrange, but the best such structure that was found misses being stable by 0.18 eV where it comes nearest: it has 3 Y at 2.24 to 3.22 Å, where Te had 1 Cu at 2.60 Å and 3 Y at 3.02 Å (of which 1 Cu is now 4.58 Å away), and lies 1.1 Å off the site, and one Cu atom has moved 1.0 Å away from the defect's site.", "These energies put the crystal 29 meV per atom above its competing phases of other formulas, which is within the functional's error, so it is taken as level with them, which narrows the chemical potentials' range or fixes them.", "At a charge of −1 the extra electrons spread widely from each of the search's usual starting structures that settled in PBEsol, whose conduction band lies too low. So four distorted starting structures were relaxed again at a k-point where that band lies 0.08 eV higher. None gave a settled structure with those electrons localised in the gap. A DX centre isn't ruled out.", "The remaining notes are on the crystal's structure and ground state.", "Another structure of this formula, one from the Materials Project in space group P2/m, lies 7 meV per atom below the crystal."], "on_the_method": {"known_error": "Twenty donors' levels were 0.15 eV from measured ones on average, but the seven deeper than 0.1 eV were 0.4 off and the worst 1.4; formation energies were 0.5 eV off for Schottky and Frenkel pairs, nearly all in halides, and a like calculation of neutral oxygen vacancies was 0.8 eV off."}}, "run_times": {"this_property": ["Our DFT code, r²SCAN single point, 2 runs (4 atoms): 6 s (108 k-points) and 9 s (450 k-points) on 4 vCPUs (AMD EPYC).", "Our DFT code, r²SCAN single point with band energies, 3 runs (4 atoms, 243 k-points): from 10 s (bands at 12 k-points) to 15 s (bands at 142 k-points) on 4 vCPUs (AMD EPYC), summing to 36 s.", "Our DFT code, HSE06 single point with band energies (4 atoms, 196 k-points, bands at 3 k-points): 43 s on 16 vCPUs (AMD EPYC).", "Our DFT code, HSE06 single point (4 atoms, 196 k-points): 27 s on 16 vCPUs (AMD EPYC).", "Our DFT code, r²SCAN single point with band energies (4 atoms, 240 k-points, bands at 4 k-points): 5 s on 4 vCPUs (AMD EPYC).", "Our DFT code, r²SCAN DFPT Γ-point phonons, permittivity and Born charges with their ground state (4 atoms, 196 k-points, 700-point k-mesh for the density and further k-points of its own for the field's response): 81 s on 4 vCPUs (AMD EPYC).", "pydefect, finite-size charge corrections, 11 runs: 2 to 4 s each on 4 vCPUs, summing to 27 s.", "Its runs, timed or not, include those on the perfect crystal, and any on an element, but not those behind its hull of competing phases."]}}